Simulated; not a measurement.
{"formula": "KNb2PS10", "space_group": "Pca2_1", "property": "spin–orbit splittings at the band edges", "method": {"name": "r²SCAN with spin–orbit coupling", "program": "dft", "known_error": "In our tests on 11 semiconductors with no atom heavier than tellurium, r²SCAN's split-off energies were typically 5% under the measured ones (in Carrier and Wei, arXiv:cond-mat/0403409), while its gaps are usually too narrow, and its spin splittings have had only one test against measurement (Sakano et al., arXiv:1205.3005)."}, "notes": ["The bands, and so the gap, were made self-consistent with spin–orbit coupling, with no atom moved.", "Coordinates of k are in the reciprocal axes of the conventional cell.", "The remaining notes are on the crystal's structure and ground state.", "The gap in r²SCAN+rVV10 is typically 20 to 30% too narrow, by our tests."], "structure": {"cell": {"a": 13.027, "b": 7.484, "c": 13.308}, "sites": [["K", "4a", 0.1183, 0.002, 0], ["Nb", "4a", 0.0249, 0.5521, 0.2346], ["Nb", "4a", 0.1842, 0.5722, 0.7356], ["P", "4a", 0.1608, 0.9028, 0.3128], ["S", "4a", 0.0327, 0.8966, 0.222], ["S", "4a", 0.0503, 0.6329, 0.8717], ["S", "4a", 0.0539, 0.6548, 0.6076], ["S", "4a", 0.0996, 0.397, 0.5971], ["S", "4a", 0.1082, 0.3795, 0.867], ["S", "4a", 0.1504, 0.0869, 0.4187], ["S", "4a", 0.1683, 0.6414, 0.3669], ["S", "4a", 0.1708, 0.5552, 0.1055], ["S", "4a", 0.1756, 0.3394, 0.2002], ["S", "4a", 0.2065, 0.9153, 0.7301]], "relaxed_in": "r²SCAN+rVV10", "starting_structure": "a calculated one from the Materials Project"}, "values": {"r²SCAN_gap_without_the_coupling_eV": 1.65, "r²SCAN_gap_with_the_coupling_eV": 1.64, "valence_top_at": "zone-boundary point k = (0.5, 0, 0)", "conduction_bottom_at": "near k = (0.46, 0.5, 0)", "valence_spin_splitting_meV": 0, "valence_spin_splitting_coefficient_α_eV_Å": "under 0.05", "conduction_spin_splitting_meV": 2, "conduction_spin_splitting_coefficient_α_eV_Å": "under 0.05"}, "ground_state": {"method": "r²SCAN+rVV10", "program": "dft", "energy_above_hull_meV_per_atom": 0, "magnetic_order": "none"}, "notes_on_the_results": {"notes": ["Without the coupling, neither edge is a threefold level that lies clear of the other bands, so no split-off energy is given.", "Spins at the valence edge: the band's two branches lie within 1 meV of each other. Near the zone-boundary point k = (0.5, 0, 0) they have no splitting that is linear in k, or one with a coefficient under 0.05 eV Å. The fit gives about 0.025, which is too small to be resolved here.", "Spins at the conduction edge: the band's two branches lie 2.0 meV apart. The edge lies 0.020 Å⁻¹ from the zone-boundary point k = (0.5, 0.5, 0), where time reversal makes them meet, and under 1 meV lower than the band there. Near that point they have no splitting that is linear in k, or one with a coefficient under 0.05 eV Å. The fit gives about 0.049, which is too small to be resolved here."]}, "run_times": {"this_property": ["r²SCAN single point, 2 runs (56 atoms): 36 s (12 k-points) and 57 s (45 k-points) on 16 vCPUs (Intel Xeon).", "r²SCAN single point with band energies, 3 runs (56 atoms, 12 k-points): from 63 s (bands at 47 k-points) to 2.6 min (bands at 37 k-points) on 16 vCPUs (Intel Xeon), summing to 4.8 min.", "r²SCAN+SOC single point with band energies (56 atoms, 12 k-points, with a search for the band edges over many further k-points): 15 min on 16 vCPUs (Intel Xeon).", "Together these used 5.7 vCPU-hours."]}}